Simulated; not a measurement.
{"formula": "Ta5Mn", "space_group": "Cmmm", "property": "relaxed structure and formation energy", "method": {"name": "r²SCAN", "program": "dft", "known_error": "On magnetic metals in our tests, it missed measured formation enthalpies by 0.08 eV per atom and volumes by 2% on average. Its competing phases and elements may have used any of our builds. Put on one zero, their energies agreed within 0.13 meV per atom in nine of ten, but about one magnetic run in fifty ended in another state."}, "notes": ["A learned potential took the relaxation's first steps, and DFT finished it. No distortion of lower symmetry was looked for, except any that an order of spins or orbitals brings, so the crystal may be unstable against one.", "The values with spin–orbit coupling rest on a further run, with no atom moved and the spins started along c. All the others leave it out.", "The hull is built from a list of measured and predicted phases of these elements, in the same method. Most of those were relaxed by a learned potential and then loosely by DFT, which in a few left the potential's cell as it was.", "In our tests the cohesive energies of 22 transition metals missed by 0.4 eV per atom on average, and a compound carries its elements' errors in proportion.", "The states at the Fermi level are averaged over about 0.1 eV.", "A label such as Ta1 counts that element's sites, in the structure's order.", "The formation energy is relative to bcc Ta and antiferromagnetic δ-Mn (lower in r²SCAN than its usual form).", "r²SCAN can give a metal moments that are too large, or that the real one lacks, and can choose the wrong order."], "values": {"formation_energy_eV_per_atom": 0.037, "energy_above_hull_meV_per_atom": 88, "cohesive_energy_eV_per_atom": 7.13, "band_gap_eV": 0.0, "states_at_fermi_level_per_eV_per_atom": 0.96, "unenhanced_sommerfeld_coefficient_mJ_per_K2_per_mol_of_atoms": 2.26, "density_g_per_cm3": 15.47, "volume_Å3_per_atom": 17.16, "magnetic_order": "antiferromagnetic", "kind_of_order_is_decided_in_this_method": true, "net_moment_μB_per_formula_unit": 0.0, "formation_energy_with_spin_orbit_eV_per_atom": 0.033, "band_gap_with_spin_orbit_eV": 0.0, "states_at_fermi_level_with_spin_orbit_per_eV_per_atom": 0.98, "dimensions_of_bonding": 3, "is_polar": false, "nearest_neighbours_Å": {"Ta–Mn": 2.77, "Ta–Ta": 2.79}, "neighbours": {"Ta1": "10 Ta (4 at 2.79, 4 at 3.20 and 2 at 3.28 Å) and 4 Mn at 2.82 Å", "Ta2": "2 Mn at 2.77 Å and 12 Ta at 2.82 to 3.30 Å", "Ta3": "12 Ta (8 at 2.79 to 2.87 and 4 at 3.27 to 3.28 Å) and 2 Mn at 3.22 Å", "Mn": "12 Ta (4 at 2.77, 4 at 2.82 and 4 at 3.22 Å)"}, "shortest_distances_of_other_pairs_Å": {"Mn–Mn": 3.28}, "lowest_mixture_of_other_formulas": [{"formula": "Ta", "space_group": "P-42_1m", "share_of_atoms": 0.667, "formation_energy_eV_per_atom": -0.01, "lies_below_the_elements_reference": true, "structure_is_from": "the Materials Project"}, {"formula": "TaMn", "space_group": "Pm-3m", "share_of_atoms": 0.333, "formation_energy_eV_per_atom": -0.131, "structure_is_by_analogy": true}], "energy_above_that_mixture_meV_per_atom": 88}, "structure": {"cell": {"a": 4.589, "b": 13.667, "c": 3.284}, "sites": [["Ta", "2a", 0, 0, 0], ["Ta", "4i", 0, 0.3367, 0], ["Ta", "4j", 0, 0.1648, 0.5], ["Mn", "2c", 0.5, 0, 0.5]], "relaxed_in": "r²SCAN", "before_relaxation": {"source": "a calculated one from the Alexandria database", "space_group": "Cmmm", "cell": {"a": 4.649, "b": 13.62, "c": 3.224}, "sites": [["Ta", "2a", 0, 0, 0], ["Ta", "4i", 0, 0.3445, 0], ["Ta", "4j", 0, 0.1683, 0.5], ["Mn", "2c", 0.5, 0, 0.5]]}}, "notes_on_the_results": {"notes": ["Another structure of this formula, one from Alexandria in space group P4/mmm, lies 35 meV per atom below the crystal. That structure has a formation energy of 0.002 eV per atom and 16.8 Å³ per atom, and is listed with 6 atoms in its primitive cell. On its own mesh of k-points, that structure's gap is zero in r²SCAN."]}, "run_times": {"relaxation_and_ground_state": ["The learned potential PET-OMat, first guess at the structure, which DFT may not use (6 atoms): 7 s on 4 vCPUs (AMD EPYC).", "r²SCAN single point, 9 runs: from 9 s (6 atoms, 432 k-points, light settings) to 19 s (12 atoms, 216 k-points, light settings) on 4 vCPUs (Intel Xeon), summing to 1.9 min.", "r²SCAN single point, 15 runs (spin-polarised): from 6 s (12 atoms, 192 k-points, light settings) to 77 s (24 atoms, 150 k-points, light settings) on 16 vCPUs, summing to 5.5 min.", "r²SCAN relaxation (6 atoms, 384 k-points, 7 steps): 16 s on 4 vCPUs (Intel Xeon).", "r²SCAN relaxation, 7 runs: from 10 s (6 atoms, 384 k-points, spin-polarised, 9 steps) to 51 s (6 atoms, 320 k-points, spin-polarised, 15 steps) on 16 vCPUs, summing to 3.1 min.", "r²SCAN single point, 5 runs (6 atoms, spin-polarised, light settings): from 37 s (432 k-points) to 60 s (600 k-points) on 4 vCPUs (Intel Xeon), summing to 3.8 min.", "r²SCAN single point with band energies (12 atoms, 432 k-points, bands at 306 k-points, spin-polarised): 75 s on 16 vCPUs (Intel Xeon).", "r²SCAN single point with density of states (12 atoms, 108 k-points, 864-point k-mesh for the density of states, spin-polarised): 30 s on 16 vCPUs (Intel Xeon).", "r²SCAN+SOC single point with density of states (12 atoms, 108 k-points, 864-point k-mesh for the density of states): 1.9 min on 16 vCPUs (Intel Xeon).", "Together these used 3.7 vCPU-hours."]}}